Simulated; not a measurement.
{"formula": "K2MnBr4Cl2", "space_group": "C2/m", "property": "band gap", "method": {"name": "HSE06, without phonons or spin–orbit coupling", "program": "dft", "known_error": "In our tests on 44 magnetic insulators of 3d metals, HSE06 missed the measured gap, mostly an edge of absorption, by 0.7 eV on average, and was usually too wide."}, "notes": ["Whether the gap is direct is judged in the zone of the magnetic cell, which is twice as large as the crystal's primitive cell and folds its bands.", "HSE06 can hold up moments and open a false gap in a compound that is really a metal, as many with one d electron or a mixed valence are.", "The remaining notes are on the crystal's structure and ground state.", "r²SCAN+U+rVV10 can choose the wrong magnetic order, or give one to a crystal that really has none."], "values": {"band_gap_eV": 1.21, "gap_type": "indirect", "least_direct_gap_eV": 1.43, "sizes_of_the_largest_moments_within_atomic_spheres_μB": {"Mn": 3.35}}, "structure": {"cell": {"a": 12.07, "b": 7.119, "c": 7.27, "beta": 127.26}, "sites": [["K", "4i", 0.2483, 0, 0.7691], ["Mn", "2a", 0, 0, 0], ["Br", "8j", 0.0234, 0.2446, 0.2638], ["Cl", "4i", 0.2357, 0, 0.1958]], "relaxed_in": "r²SCAN+U+rVV10 (U = 1.7 eV on Mn)", "starting_structure": "a calculated one, made by putting other elements into a structure from the Materials Project or the Crystallography Open Database and relaxing it with the learned potential PET-OMat"}, "ground_state": {"method": "r²SCAN+U+rVV10", "program": "dft", "energy_above_hull_meV_per_atom": 60, "band_gap_eV": 0.54, "magnetic_order": "antiferromagnetic"}, "run_times": {"this_property": ["HSE06 single point with band energies (18 atoms, 18 k-points, bands at 6 k-points, spin-polarised): 55 s on 16 vCPUs (Intel Xeon)."]}}